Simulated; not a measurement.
{"formula": "Ag5Zn2Al5", "space_group": "C2/m", "property": "relaxed structure and formation energy", "method": {"name": "r²SCAN", "program": "dft", "known_error": "On alloys and other crystals with few anions or none in our tests, it missed measured formation enthalpies by 0.05 eV per atom and volumes by 1.5% on average. Its competing phases and elements may have used any of our builds. Put on one zero, their energies agreed within 0.13 meV per atom in nine of ten, but about one magnetic run in fifty ended in another state."}, "notes": ["A learned potential took the relaxation's first steps, and DFT finished it. No distortion of lower symmetry was looked for, except any that an order of spins or orbitals brings, so the crystal may be unstable against one.", "The hull is built from a list of measured and predicted phases of these elements, in the same method. Most of those were relaxed by a learned potential and then loosely by DFT, which in a few left the potential's cell as it was.", "In our tests the cohesive energies of 22 transition metals missed by 0.4 eV per atom on average, and a compound carries its elements' errors in proportion.", "The states at the Fermi level are averaged over about 0.1 eV.", "A label such as Ag1 counts that element's sites, in the structure's order.", "The formation energy is relative to fcc Ag, hcp Zn and fcc Al.", "Our list of phases has no other structure of this formula, so none was compared."], "structure": {"cell": {"a": 14.482, "b": 2.853, "c": 10.406, "beta": 116.17}, "sites": [["Ag", "2a", 0, 0, 0], ["Ag", "4i", 0.0332, 0, 0.7506], ["Ag", "4i", 0.1621, 0, 0.4978], ["Zn", "4i", 0.3612, 0, 0.7506], ["Al", "2d", 0, 0.5, 0.5], ["Al", "4i", 0.3004, 0, 0.2505], ["Al", "4i", 0.3324, 0, -0.0015]], "relaxed_in": "r²SCAN", "before_relaxation": {"source": "a calculated one from the Alexandria database", "space_group": "C2/m", "cell": {"a": 14.769, "b": 3.022, "c": 10.135, "beta": 117.63}, "sites": [["Ag", "2a", 0, 0, 0], ["Ag", "4i", 0.0325, 0, 0.7443], ["Ag", "4i", 0.1672, 0, 0.511], ["Zn", "4i", 0.3662, 0, 0.751], ["Al", "2d", 0, 0.5, 0.5], ["Al", "4i", 0.2961, 0, 0.2398], ["Al", "4i", 0.3363, 0, 0.003]]}}, "values": {"formation_energy_eV_per_atom": 0.006, "energy_above_hull_meV_per_atom": 47, "cohesive_energy_eV_per_atom": 2.93, "band_gap_eV": 0.0, "states_at_fermi_level_per_eV_per_atom": 0.27, "unenhanced_sommerfeld_coefficient_mJ_per_K2_per_mol_of_atoms": 0.63, "density_g_per_cm3": 6.93, "volume_Å3_per_atom": 16.08, "magnetic_order": "none", "dimensions_of_bonding": 3, "is_polar": false, "nearest_neighbours_Å": {"Zn–Al": 2.74, "Ag–Al": 2.76}, "neighbours": {"Ag1": "4 Al at 2.81 Å, 4 Ag (2 at 2.84 and 2 at 2.85 Å) and 4 Zn at 2.87 Å [cuboctahedron]", "Ag2": "6 Al (2 at 2.81, 2 at 2.82 and 2 at 2.86 Å), 4 Ag (1 at 2.84, 2 at 2.85 and 1 at 2.87 Å) and 2 Zn at 2.87 Å [anticuboctahedron]", "Ag3": "4 Al (2 at 2.76 and 2 at 2.82 Å), 3 Zn (2 at 2.84 and 1 at 2.92 Å) and 5 Ag (2 at 2.85, 1 at 2.87 and 2 at 2.90 Å) [cuboctahedron]", "Zn": "3 Al (2 at 2.74 and 1 at 2.79 Å), 7 Ag (2 at 2.84, 4 at 2.87 and 1 at 2.92 Å) and 2 Zn at 2.85 Å [anticuboctahedron]", "Al1": "8 Ag (4 at 2.76 and 4 at 2.82 Å) and 4 Al (2 at 2.85 and 2 at 2.91 Å) [cuboctahedron]", "Al2": "2 Zn at 2.74 Å, 4 Ag (2 at 2.81 and 2 at 2.82 Å) and 6 Al at 2.84 to 2.91 Å [anticuboctahedron]", "Al3": "1 Zn at 2.79 Å, 7 Al at 2.79 to 2.86 Å and 4 Ag (2 at 2.81 and 2 at 2.86 Å) [cuboctahedron]"}, "lowest_mixture_of_other_formulas": [{"formula": "AgAl", "space_group": "Pmmn", "share_of_atoms": 0.667, "formation_energy_eV_per_atom": -0.043, "structure_is_from": "Alexandria"}, {"formula": "AgZn2", "space_group": "Fd-3m", "share_of_atoms": 0.25, "formation_energy_eV_per_atom": -0.048, "structure_is_by_analogy": true}, {"formula": "Al", "share_of_atoms": 0.083}], "energy_above_that_mixture_meV_per_atom": 47}, "notes_on_the_results": {"notes": ["No lower state came from starting with parallel spins.", "Its electrons could fill whole bands, but these overlap the next by at least 1.83 eV."]}, "run_times": {"relaxation_and_ground_state": ["The learned potential PET-MAD, first guess at the structure, which DFT may not use (12 atoms): 13 s on 4 vCPUs (AMD EPYC).", "r²SCAN single point, 2 runs (12 atoms): 12 s (225 k-points, light settings) and 14 s (54 k-points, spin-polarised) on 4 vCPUs (AMD EPYC).", "r²SCAN single point, 3 runs (12 atoms): from 9 s (225 k-points, spin-polarised, light settings) to 14 s (432 k-points) on 16 vCPUs (AMD EPYC), summing to 35 s.", "r²SCAN relaxation, 2 runs (12 atoms): 17 s (216 k-points, 8 steps) and 18 s (432 k-points, 5 steps) on 16 vCPUs (AMD EPYC).", "r²SCAN single point with band energies (12 atoms, 240 k-points, bands at 314 k-points): 15 s on 16 vCPUs (AMD EPYC).", "Together these used 25 vCPU-minutes."]}}